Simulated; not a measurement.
{"formula": "BaAlSn2", "space_group": "Cmcm", "property": "Bader charges", "method": {"name": "r²SCAN, with Bader's analysis of the density", "program": "our DFT code", "known_error": "In our tests on over 100 crystals, our DFT code's and VASP's mean charges of an element differed by 0.01 e in the median, and by about 0.3 e at most, in perchlorates, where our DFT code's match a calculation with all the electrons."}, "notes": ["A Bader charge is not an oxidation state: in a salt it's usually smaller, and in an alloy it also counts how the atoms share the space.", "Our own script averages the atoms' charges, and gives any maximum of the density on a bond between two like atoms of a non-metal or metalloid to those atoms.", "Electrons between the atoms, as in an electride, count as an atom's unless the density has a maximum there.", "The values leave out spin–orbit coupling."], "values": {"mean_charges_e": {"Ba": 1.27, "Al": 0.87, "Sn": -1.07}, "mean_basin_volumes_Å3": {"Ba": 29.7, "Al": 16.0, "Sn": 38.2}}, "structure": {"cell": {"a": 5.19, "b": 18.678, "c": 5.04}, "sites": [["Ba", "4c", 0, 0.104, 0.25], ["Al", "4c", 0, 0.3175, 0.25], ["Sn", "4c", 0, 0.4622, 0.25], ["Sn", "4c", 0, 0.7502, 0.25]], "relaxed_in": "r²SCAN", "starting_structure": "a calculated one from the Alexandria database"}, "ground_state": {"method": "r²SCAN", "program": "our DFT code", "energy_above_hull_meV_per_atom": 47, "magnetic_order": "none"}, "run_times": {"this_property": ["Our DFT code, r²SCAN single point with Bader charges (8 atoms, 384 k-points): 29 s on 4 vCPUs (AMD EPYC)."]}}